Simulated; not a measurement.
{"formula": "C14H6AgN7O3", "space_group": "Cm", "property": "Bader charges", "method": {"name": "r²SCAN+rVV10, with Bader's analysis of the density", "program": "our DFT code", "known_error": "In our tests on over 100 crystals, our DFT code's and VASP's mean charges of an element differed by 0.01 e in the median, and by about 0.3 e at most, in perchlorates, where our DFT code's match a calculation with all the electrons."}, "notes": ["Sites are numbered by element in the order of the structure's list, and are given only where an element's atoms differ by 0.05 e or more.", "A Bader charge is not an oxidation state: in a salt it's usually smaller, and in an alloy it also counts how the atoms share the space.", "Our own script averages the atoms' charges, and gives any maximum of the density on a bond between two like atoms of a non-metal or metalloid to those atoms.", "The remaining notes are on the crystal's structure and ground state.", "r²SCAN+rVV10 puts Cu's and Ag's filled d levels too high, so such a compound's gap is typically 0.6 to 1.1 eV too narrow, and can close."], "structure": {"cell": {"a": 7.266, "b": 24.226, "c": 5.238, "beta": 127.97}, "sites": [["Ag", "2a", 0.0185, 0, -0.0064], ["C", "4b", 0.0738, 0.1332, 0.6263], ["C", "4b", 0.1106, 0.0889, 0.4927], ["C", "4b", 0.2311, 0.1426, 0.9651], ["C", "4b", 0.2347, 0.3433, 0.0882], ["C", "4b", 0.2828, 0.3892, 0.9803], ["C", "4b", 0.3379, 0.2865, 0.5468], ["C", "4b", 0.3812, 0.3319, 0.4183], ["O", "2a", 0.3621, 0, 0.0304], ["O", "2a", 0.5057, 0, 0.5379], ["O", "2a", 0.7374, 0, 0.4057], ["N", "2a", 0.5358, 0, 0.3277], ["N", "4b", 0.3043, 0.2507, 0.659], ["N", "4b", 0.3605, 0.1495, 0.2419], ["N", "4b", 0.4667, 0.4221, 0.1768], ["H", "4b", 0.0866, 0.3172, 0.919], ["H", "4b", 0.1692, 0.3998, 0.7254], ["H", "4b", 0.2589, 0.0616, 0.6458]], "relaxed_in": "r²SCAN+rVV10", "starting_structure": "a measured one from the Crystallography Open Database"}, "values": {"mean_charges_e": {"Ag": 0.69, "C": 0.48, "O": -0.57, "N": -0.95, "H": 0.15}, "charges_of_unlike_sites_e": {"C1": 0.12, "C2": 0.62, "C3": 0.95, "C4": 0.03, "C5": 0.57, "C6": 0.97, "C7": 0.12, "N1": 0.87, "N2": -1.23, "N3": -1.24, "N4": -1.28}, "mean_basin_volumes_Å3": {"Ag": 20.8, "C": 9.8, "O": 15.9, "N": 17.4, "H": 5.4}}, "ground_state": {"method": "r²SCAN+rVV10", "program": "our DFT code", "energy_above_hull_meV_per_atom": 475, "magnetic_order": "none"}, "notes_on_the_results": {"notes": ["The remaining notes are on the crystal's structure and ground state.", "Its volume ends 5% smaller than in the measured structure from which it began. The calculation leaves out thermal and zero-point expansion."]}, "run_times": {"this_property": ["Our DFT code, r²SCAN+rVV10 single point with Bader charges (31 atoms, 112 k-points): 43 s on 16 vCPUs (AMD EPYC)."]}}